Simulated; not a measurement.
{"material": "amorphous SiO₂/largely crystalline HfO₂ with an oxide layer of 50% B and 50% Sc, at 10.9×10¹⁴ cations/cm²", "family": "thinner and thicker dipole layers between amorphous silica and largely crystalline hafnia", "design": {"dopant": "Sc", "codopant": "B", "share": 50, "cations": 12}, "added_cations_1e14_per_cm2": {"B": 5.44, "Sc": 5.44}, "method": "Learned potentials made this structure. NEP89 quenched the two films, and PET-MAD relaxed them, and then, with every mass set to 25 u, melted the middle of the stack at 5000 K, held it at 3200 K for 4.5 ps, cooled it to 1400 K in 9 ps and then to 100 K, and relaxed it. r²SCAN at 500 eV (PAW, Γ point, dipole correction) then relaxed it for up to 12 steps, towards 0.12 eV/Å. Atoms tagged 0 stayed where the potentials put them, and those tagged 2 moved as one body. The undoped stacks' and crystalline oxides' values were calculated beforehand in the DFT code, with the same PAW files. A threshold shift is the vacuum step of a blank, which is the same stack with a layer of HfO₂, less this stack's. The blank's layer has as many cations as this one. What HSE06 adds to the blank is taken from a blank with eight. No cell was tested for whether bonds still join the silica to the hafnia.", "check_against_measurements": "At this dose the method failed its check. With La, Al and Y, mean shifts from the blank were 0.37 V off, where predicting no shift gives 0.29, though the three came out in the measured order. From the stack with no layer, which wasn't the check's zero, they were 0.20 V off. The measured values were interpolated or scaled from other doses, and the other elements and quantities are unchecked at this one. No measured shift was compared for B. Measured with Sc alone, in other stacks: −0.05 V for a whole film of its oxide, with fixed charge taken out (Adachi et al., ECS Transactions 11(4), 157, 2007).", "limits": "There is no silicon channel, gate metal or fixed charge, and the layer was put at the interface by hand. The potentials have no explicit long-range electrostatics. PET-MAD's energies favour large dipoles more than r²SCAN's do, so it probably exaggerates differences between layers. The slab's free faces can set its gap. The melt's height is fixed by an assumed volume for each oxide, which the added thickness mostly repeats.", "note": "This is one small glass. Its step scatters from glass to glass by 0.6 to 1.2 V, depending on the layer, so only the mean of many is a prediction. A state's shares are as the DFT code divides it among the atoms, and another division would give other shares.", "zero_of_the_shifts": "The blank only adds HfO₂ to HfO₂, which should shift nothing, yet its vacuum step lies 0.41 ± 0.05 V from that of the stack with no layer, for an unknown cause. So the zero of these shifts is unsure by about that much, and those from the blank were mostly more negative than the measured ones. This layer's mean shift is negative from the blank and positive from the stack with no layer, so the calculation doesn't show which way it moves a threshold.", "threshold_shift_of_all_cells_V": {"mean": -0.246, "standard_error": 0.081, "cells": 127, "mean_from_the_stack_with_no_layer": 0.161}, "r2SCAN": {"vacuum_step_hafnia_less_silica_eV": -1.573, "slab_gap_eV": 3.964, "highest_filled_state_shares": {"O": 0.93, "Si": 0.0, "Hf": 0.01, "B": 0.02, "Sc": 0.04}, "lowest_empty_state_shares": {"O": 0.4, "Si": 0.0, "Hf": 0.46, "B": 0.01, "Sc": 0.13}, "threshold_shift_V": -0.365, "largest_force_left_eV_per_angstrom": 0.067, "dopants": {"B": {"effective_coordination_number": 2.97, "oxygen_bond_angstrom": 1.373, "share_of_its_oxygens_on_Si": 0.06, "share_of_its_oxygens_on_Hf": 0.44}, "Sc": {"effective_coordination_number": 4.29, "oxygen_bond_angstrom": 2.048, "share_of_its_oxygens_on_Si": 0.16, "share_of_its_oxygens_on_Hf": 0.42}}, "Si_O_Si_bridges": 46, "oxygens_on_one_Si": 4, "O_O_bonds": 0}, "structure_from_the_learned_potentials": {"cell_angstrom": [10.5, 10.5, 30.0], "elements": "O O Si O O O O Si O O O Si O O O Si O Si Si O O O O O O O Si O Si Si O O O Si O O Si O Si O Si O O O O Si O O Si O Si O O O O Si O O Si O O Si Si O O Si Si O Si Si O O O Hf O Hf O Hf Hf Hf Hf Hf O O O O O Hf O O O O O O O Hf O Hf O Hf O Hf O O Hf O Hf O Hf O O O Hf O O O O Hf O O O O O Hf O Hf Hf O O O Hf O Hf O O O O Hf O Hf O O O O O B O O B O O O O Sc Sc O Sc O O Sc Sc O B B Sc O B B O O O O O O", "tags": "011101100111100111110100110110010101000001100110000011000111101100001101111222121222221211121211222122211122121111222122121211211211111122222121111111111111111111111111111111", "positions_angstrom": [[8.967, 6.445, 8.378], [9.931, 0.038, 12.809], [1.505, 3.082, 12.033], [5.149, 6.765, 9.92], [9.405, 0.626, 8.264], [3.184, 3.108, 17.319], [9.28, 4.894, 10.531], [9.169, 3.607, 6.51], [5.308, 5.463, 5.551], [5.498, 3.177, 13.116], [6.881, 9.654, 12.103], [7.495, 8.145, 12.134], [3.863, 7.931, 11.88], [7.286, 8.563, 8.142], [1.901, 3.538, 7.791], [0.789, 0.174, 12.016], [8.538, 0.312, 10.556], [2.022, 4.341, 9.179], [9.728, 10.334, 9.6], [2.903, 9.398, 9.866], [4.008, 9.13, 7.631], [3.583, 4.78, 9.354], [6.119, 5.39, 7.983], [0.86, 5.498, 9.052], [4.198, 0.137, 11.688], [7.721, 1.502, 13.01], [3.455, 10.267, 8.627], [7.998, 4.143, 12.687], [3.221, 9.344, 11.452], [6.698, 5.622, 6.432], [3.082, 10.198, 5.469], [0.562, 0.214, 10.39], [2.336, 0.606, 7.803], [7.443, 0.592, 11.651], [7.866, 4.524, 6.084], [1.624, 1.519, 12.331], [9.377, 0.523, 6.638], [7.292, 7.122, 6.076], [1.704, 3.716, 6.189], [3.676, 7.601, 5.336], [1.979, 0.696, 6.208], [1.855, 9.466, 12.299], [6.269, 7.117, 12.392], [3.804, 6.419, 7.515], [4.608, 0.813, 9.149], [4.251, 3.755, 12.242], [6.351, 1.499, 10.912], [8.884, 2.026, 6.185], [8.414, 7.812, 9.053], [9.402, 3.874, 8.095], [4.685, 5.792, 8.706], [0.396, 0.261, 6.06], [1.617, 3.442, 10.45], [2.755, 3.726, 12.879], [2.661, 4.949, 5.626], [9.754, 5.168, 9.0], [0.123, 4.007, 5.827], [0.044, 3.561, 12.496], [7.1, 3.0, 13.355], [4.514, 5.306, 11.97], [8.008, 7.704, 10.645], [7.172, 8.71, 6.508], [9.453, 4.716, 12.145], [4.164, 2.741, 10.974], [8.358, 9.813, 6.139], [4.127, 9.036, 6.014], [3.829, 6.07, 5.933], [2.122, 2.226, 5.632], [4.939, 6.784, 11.534], [4.784, 1.284, 10.689], [5.762, 9.239, 5.842], [9.723, 8.776, 9.165], [8.835, 4.517, 18.861], [7.411, 3.117, 19.282], [9.006, 9.508, 19.094], [3.868, 9.384, 23.13], [0.367, 5.503, 24.61], [2.115, 1.547, 24.233], [3.913, 8.274, 19.089], [7.364, 4.14, 23.14], [5.581, 5.668, 20.47], [2.117, 6.8, 24.238], [9.106, 5.55, 22.658], [7.368, 7.948, 24.664], [9.104, 0.299, 22.646], [0.366, 7.946, 24.66], [3.681, 6.849, 20.517], [0.366, 4.137, 23.135], [7.23, 1.64, 20.667], [2.206, 9.417, 19.219], [9.142, 1.802, 19.029], [5.619, 8.27, 22.849], [4.863, 4.728, 15.811], [2.115, 5.549, 22.654], [0.516, 6.997, 20.459], [0.339, 8.529, 18.998], [7.364, 2.695, 24.662], [7.366, 9.386, 23.13], [9.113, 3.024, 22.846], [9.204, 5.694, 20.467], [9.115, 8.27, 22.846], [0.365, 9.385, 23.131], [7.36, 0.253, 24.604], [0.342, 4.473, 21.029], [7.387, 8.181, 19.196], [0.322, 9.998, 20.861], [9.112, 1.549, 24.232], [5.614, 3.023, 22.848], [2.258, 0.37, 20.565], [5.617, 5.552, 22.656], [3.979, 9.538, 20.931], [7.394, 4.327, 20.984], [3.78, 2.922, 19.442], [5.591, 7.004, 18.936], [3.868, 0.25, 24.603], [2.118, 3.02, 22.843], [0.366, 2.693, 24.655], [8.932, 0.404, 20.502], [5.613, 0.3, 22.644], [3.866, 7.944, 24.66], [7.336, 9.589, 20.975], [2.116, 8.27, 22.846], [5.718, 9.546, 19.032], [5.618, 6.799, 24.242], [4.371, 0.846, 15.975], [5.95, 10.317, 17.044], [5.614, 1.546, 24.233], [0.868, 3.904, 17.183], [3.825, 4.34, 21.016], [0.358, 0.252, 24.603], [5.576, 0.437, 20.53], [5.572, 4.127, 19.115], [2.017, 5.644, 20.575], [0.481, 9.416, 17.251], [7.439, 6.782, 20.656], [1.968, 1.869, 19.369], [7.363, 5.503, 24.62], [9.115, 6.8, 24.242], [3.863, 2.692, 24.662], [3.866, 4.136, 23.137], [2.113, 0.297, 22.65], [3.955, 1.597, 20.955], [3.866, 5.502, 24.612], [2.195, 10.204, 15.772], [9.657, 1.129, 15.87], [3.457, 10.308, 16.259], [6.958, 2.61, 17.194], [9.25, 7.015, 18.661], [2.052, 6.703, 16.813], [2.406, 4.562, 18.889], [4.103, 9.342, 17.052], [9.932, 6.032, 12.906], [7.06, 3.002, 14.98], [10.169, 2.229, 17.305], [9.654, 5.534, 17.133], [5.237, 1.506, 18.679], [4.932, 2.926, 16.34], [3.14, 6.325, 16.097], [7.024, 10.061, 15.352], [8.972, 10.448, 14.524], [7.071, 7.839, 15.367], [8.34, 8.172, 13.55], [7.74, 3.117, 16.161], [2.102, 3.891, 17.711], [10.063, 7.188, 14.477], [8.65, 6.567, 15.741], [0.95, 9.567, 16.0], [4.474, 6.043, 15.78], [5.324, 7.019, 15.403], [8.932, 3.692, 16.363], [0.78, 6.558, 16.263], [0.17, 9.112, 14.957], [2.174, 7.226, 18.102], [7.025, 8.535, 17.241]]}, "structure_after_r2SCAN": {"cell_angstrom": [10.5, 10.5, 30.0], "elements": "O O Si O O O O Si O O O Si O O O Si O Si Si O O O O O O O Si O Si Si O O O Si O O Si O Si O Si O O O O Si O O Si O Si O O O O Si O O Si O O Si Si O O Si Si O Si Si O O O Hf O Hf O Hf Hf Hf Hf Hf O O O O O Hf O O O O O O O Hf O Hf O Hf O Hf O O Hf O Hf O Hf O O O Hf O O O O Hf O O O O O Hf O Hf Hf O O O Hf O Hf O O O O Hf O Hf O O O O O B O O B O O O O Sc Sc O Sc O O Sc Sc O B B Sc O B B O O O O O O", "tags": "011101100111100111110100110110010101000001100110000011000111101100001101111222121222221211121211222122211122121111222122121211211211111122222121111111111111111111111111111111", "positions_angstrom": [[8.967, 6.445, 8.378], [9.913, -0.014, 12.789], [1.478, 3.037, 12.016], [5.145, 6.754, 9.928], [9.405, 0.626, 8.264], [3.107, 2.804, 17.228], [9.244, 4.838, 10.506], [9.169, 3.607, 6.51], [5.308, 5.463, 5.551], [5.456, 3.125, 13.091], [6.889, 9.606, 12.105], [7.492, 8.095, 12.122], [3.866, 7.919, 11.886], [7.286, 8.563, 8.142], [1.901, 3.538, 7.791], [0.779, 0.139, 12.013], [8.517, 0.276, 10.538], [2.018, 4.336, 9.18], [9.726, 10.328, 9.596], [2.908, 9.392, 9.865], [4.008, 9.13, 7.631], [3.577, 4.783, 9.353], [6.119, 5.39, 7.983], [0.86, 5.498, 9.052], [4.194, 0.123, 11.695], [7.692, 1.449, 12.998], [3.455, 10.267, 8.627], [7.954, 4.08, 12.677], [3.218, 9.329, 11.452], [6.698, 5.622, 6.432], [3.082, 10.198, 5.469], [0.554, 0.218, 10.388], [2.336, 0.606, 7.803], [7.432, 0.547, 11.641], [7.866, 4.524, 6.084], [1.622, 1.479, 12.336], [9.377, 0.523, 6.638], [7.292, 7.122, 6.076], [1.704, 3.716, 6.189], [3.676, 7.601, 5.336], [1.979, 0.696, 6.208], [1.842, 9.43, 12.28], [6.262, 7.077, 12.399], [3.804, 6.419, 7.515], [4.608, 0.813, 9.149], [4.215, 3.73, 12.229], [6.343, 1.464, 10.91], [8.884, 2.026, 6.185], [8.414, 7.812, 9.053], [9.402, 3.874, 8.095], [4.685, 5.792, 8.706], [0.396, 0.261, 6.06], [1.607, 3.424, 10.441], [2.718, 3.7, 12.863], [2.661, 4.949, 5.626], [9.754, 5.168, 9.0], [0.123, 4.007, 5.827], [-0.007, 3.463, 12.459], [7.05, 2.932, 13.337], [4.491, 5.283, 11.974], [8.001, 7.666, 10.637], [7.172, 8.71, 6.508], [9.41, 4.624, 12.11], [4.146, 2.726, 10.954], [8.358, 9.813, 6.139], [4.127, 9.036, 6.014], [3.829, 6.07, 5.933], [2.122, 2.226, 5.632], [4.924, 6.758, 11.54], [4.774, 1.268, 10.691], [5.762, 9.239, 5.842], [9.724, 8.768, 9.173], [8.745, 4.217, 18.778], [7.347, 2.795, 19.206], [8.906, 9.207, 18.988], [3.778, 9.048, 23.034], [0.276, 5.167, 24.514], [2.025, 1.211, 24.137], [3.829, 7.952, 18.993], [7.273, 3.804, 23.044], [5.49, 5.336, 20.365], [2.026, 6.464, 24.142], [9.016, 5.214, 22.562], [7.278, 7.612, 24.568], [9.014, -0.037, 22.55], [0.276, 7.61, 24.564], [3.594, 6.526, 20.419], [0.275, 3.801, 23.039], [7.131, 1.306, 20.564], [2.131, 9.088, 19.152], [9.084, 1.512, 18.987], [5.529, 7.934, 22.753], [4.739, 4.472, 15.763], [2.025, 5.213, 22.558], [0.43, 6.672, 20.359], [0.248, 8.23, 18.909], [7.273, 2.359, 24.566], [7.275, 9.05, 23.034], [9.022, 2.688, 22.75], [9.125, 5.385, 20.374], [9.025, 7.934, 22.75], [0.274, 9.049, 23.035], [7.27, -0.083, 24.508], [0.257, 4.146, 20.932], [7.301, 7.854, 19.085], [0.23, 9.665, 20.76], [9.021, 1.213, 24.136], [5.524, 2.687, 22.752], [2.163, 0.052, 20.466], [5.527, 5.216, 22.56], [3.897, 9.212, 20.84], [7.3, 3.995, 20.897], [3.695, 2.594, 19.346], [5.505, 6.676, 18.845], [3.777, -0.086, 24.507], [2.027, 2.684, 22.747], [0.276, 2.357, 24.559], [8.837, 0.077, 20.41], [5.523, -0.036, 22.548], [3.776, 7.608, 24.564], [7.244, 9.257, 20.883], [2.026, 7.934, 22.75], [5.634, 9.223, 18.939], [5.527, 6.463, 24.146], [4.316, 0.597, 15.895], [5.87, 10.045, 16.969], [5.524, 1.21, 24.137], [0.809, 3.651, 17.099], [3.742, 4.009, 20.925], [0.268, -0.084, 24.507], [5.483, 0.107, 20.438], [5.491, 3.795, 19.012], [1.933, 5.326, 20.483], [0.433, 9.161, 17.2], [7.349, 6.454, 20.558], [1.858, 1.541, 19.251], [7.272, 5.167, 24.524], [9.024, 6.464, 24.146], [3.772, 2.356, 24.566], [3.776, 3.8, 23.041], [2.023, -0.039, 22.554], [3.854, 1.274, 20.86], [3.776, 5.166, 24.516], [2.115, 10.027, 15.727], [9.604, 0.844, 15.882], [3.392, 10.074, 16.176], [6.901, 2.254, 17.121], [9.165, 6.709, 18.57], [1.956, 6.435, 16.719], [2.355, 4.257, 18.804], [4.017, 9.077, 16.945], [9.913, 5.937, 12.849], [6.974, 2.885, 14.957], [10.162, 1.94, 17.296], [9.554, 5.245, 17.031], [5.137, 1.176, 18.591], [4.874, 2.671, 16.261], [3.042, 6.098, 15.986], [6.967, 9.832, 15.308], [8.92, 10.23, 14.478], [6.981, 7.576, 15.255], [8.343, 8.078, 13.527], [7.679, 2.835, 16.125], [2.044, 3.608, 17.617], [10.025, 7.006, 14.46], [8.566, 6.32, 15.647], [0.889, 9.37, 15.95], [4.369, 5.79, 15.681], [5.234, 6.737, 15.272], [8.879, 3.384, 16.333], [0.679, 6.302, 16.18], [0.114, 8.926, 14.904], [2.081, 6.914, 18.022], [6.918, 8.225, 17.139]]}, "run_times": ["melt and quench of 2 cells with the learned potential PET-MAD, 64 runs (174 atoms): 3,039 to 5,379 s each on 4 vCPUs (AMD EPYC).", "r²SCAN relaxation, 127 runs (174 atoms): 98 to 826 s each on 16 vCPUs (AMD EPYC, Intel Xeon).", "HSE06 single point, 4 runs (174 atoms): 584 to 919 s each on 16 vCPUs (AMD EPYC, Intel Xeon)."]}